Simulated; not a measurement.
{"property": "binding of a point defect to a dislocation", "host": "AlSb", "host_structure": "zinc-blende", "dislocation": "90° Shockley partial", "burgers_vector": "1/6⟨112⟩, 2.52 Å long", "line": "⟨110⟩", "glide_plane": "{111}", "core": "Al core", "form": "glide set, with the double-period reconstruction", "defect": "interstitial Ni", "series": ["Interstitials at the 90° Shockley partial (Al core; double period) in AlSb, by defect", "Interstitial Ni at the dislocations of AlSb, by dislocation"], "definition": "The defect's energy in the perfect crystal less that at its best place found at the core, each over the same cell without it, so that a positive value means attraction. The defect is defined by the atoms added and removed, and may take any shape. The main value has the Fermi level at the middle of each method's own gap, and on each side the charge that HSE06 makes stable there, among those found. The cores' own bands keep their filling.", "cell": "A periodic cell of 576 atoms, 17.5 Å long along the line, has two straight dislocations of opposite sign, joined by a ribbon of intrinsic stacking fault. Each lies 21 Å from the nearest other, and the cell was strained to cancel its mean stress, except along the line. The two cores are chemically unlike, and can carry opposite charges, which shifts each one's electrostatic potential. One dislocation takes the defect.", "method": "Plane-wave PAW DFT in our DFT code, at 0 K, with no vibrations or spin–orbit coupling. Every run has a cutoff of 330 eV (the middle of its fade, and below the program's default for many elements), with our DFT code's larger frozen core for Sb, and Gaussian smearing of 0.01 eV. r²SCAN relaxed the structures, at its own lattice. The values in HSE06 and a dielectric-dependent r²SCAN hybrid (9.7% exact exchange, which is 1/ε∞ in r²SCAN) are single points on those. Each supercell's energy follows our DFT code's search for lower electronic states, magnetic ones included. The reference is a perfect supercell of 576 atoms with the same length along the line. Forces are under 0.02 eV/Å, at the k-point (¼, ¼, ¼). Charged cells have Kumagai and Oba's correction, with r²SCAN's static permittivity (a mean of 11.6), and the two cells are aligned by the potential at the atoms farthest from the cores. A charge counts only where our own test finds its carriers bound to the defect, and not spread through the cell or along a core. A carrier that only a hybrid's own relaxation would trap is missed.", "search": "At the core the learned potential PET-OMat made 96 relaxations, from unlike hollows and other places and from random leaps. At each charge of the main search another learned potential relaxed 76 starts. In 232 more in all, the interstitial had changed places with a near atom. DFT relaxed 23 structures: the lowest of those, and at other charges its own lowest and some with a bond opened. The perfect crystal was searched likewise, with 17 in DFT.", "known_errors": "This kind of calculation missed its small check against measurements. In Si, r²SCAN binds neutral O 44% and neutral B 90% more strongly than measured, and neutral Au 53% more weakly, though measurements average over sites. A weaker check of sites, mostly against images of nitride alloys, passed with 9 of 10: in eight cases in GaN, AlN and diamond (four from one experiment) r²SCAN puts the solute on the observed side of the core, as its size alone would, and in GaN it picks the dislocation that gathers more Al, but not the one that gathers more Mg. Binding energies in other hosts, and the charge levels, are unchecked. In 15 repeats, a cell with 1.8 times the atoms changed r²SCAN's binding by 0.025 eV (3%) on average, and by up to 0.08 eV (20%) for a charged dopant in GaAs. In 5, a longer line changed it by 0.016 eV (1%) on average. In 29 random cases, two searches from different seeds, one twice as wide and neither with exchanges of atoms, gave main values within 0.05 eV in 25. For a vacancy and an interstitial in SiC they differed by 0.6 and 0.7 eV (19 and 66%). In 6 cases the energy at some charge differed by over 0.1 eV, so the other charges and the levels are less sure. On 67 bindings in 14 semiconductors, r²SCAN in VASP differed by 0.024 eV (2%) on average, and at most by 0.18 eV (43%), for Cu in InP. That leaves out five in which VASP ended in another spin state, and those in which it gave no value. In 58 tests of r²SCAN, PBEsol and RPBE on small cells, these settings gave forces within 0.5% of those at 600 eV with the default cores.", "doubts": ["A charged defect's binding here includes the electrostatic potential of a charged line, which depends on the distance to the other core, and in a real crystal on its screening."], "charge": {"at_the_core": 1, "in_the_perfect_crystal": 0}, "binding_energy_eV": {"r²SCAN": 0.55, "HSE06": 0.65, "dielectric-dependent r²SCAN hybrid": 0.63}, "agreement": "All find attraction. They span 0.10 eV, or 16% of their mean size.", "by_charge": {"+3": {"r²SCAN at the core": "3 Al + 3 Sb at 2.32–2.79 Å, 1.0 μB, but not stable while the clean core is neutral, so the core itself may hold these carriers", "r²SCAN in the perfect crystal": "not calculated"}, "+2": {"r²SCAN at the core": "3 Al + 3 Sb at 2.32–2.79 Å, 0.0 μB", "r²SCAN in the perfect crystal": "leaves holes in a band"}, "+1": {"r²SCAN at the core": "3 Al + 2 Sb at 2.29–2.83 Å, 1.0 μB", "r²SCAN in the perfect crystal": "3 Sb + 3 Al at 2.54–2.62 Å, 1.0 μB", "binding_eV": {"r²SCAN": 1.24, "HSE06": 1.09}}, "0": {"r²SCAN at the core": "3 Al + 4 Sb at 2.41–2.96 Å, 0.0 μB", "r²SCAN in the perfect crystal": "3 Al + 3 Sb at 2.51–2.61 Å, 0.0 μB", "binding_eV": {"r²SCAN": 0.52, "HSE06": 0.45}}, "−1": {"r²SCAN at the core": "not calculated", "r²SCAN in the perfect crystal": "4 Al + 3 Sb at 2.39–2.66 Å, 1.0 μB"}, "−2": {"r²SCAN at the core": "changes the other dislocation's bonds, probably by passing carriers to it", "r²SCAN in the perfect crystal": "4 Al + 3 Sb at 2.30–2.68 Å, 0.0 μB"}}, "charge_levels": {"about": "Transitions between the charges that count, in eV above the perfect crystal's valence edge, so with no shallow, hydrogen-like ones. HSE06 has only the charges that r²SCAN makes stable, or nearly so, in or near its gap, at the core or in the crystal. The core's are given only within the window in which the clean core stays neutral, as judged by the clean array's bands and by opening a bond to trap two carriers.", "r²SCAN": {"crystal's_gap": 1.52, "in_the_perfect_crystal": {"+1/0": 0.06, "0/−2": 1.3}, "window": [0.31, 0.85], "at_the_core": {"+2/+1": 0.5, "+1/0": 0.79}, "binding_eV_with_the_Fermi_level_at_the_window's_ends": [1.19, 0.52]}, "HSE06": {"crystal's_gap": 1.79, "in_the_perfect_crystal": {"+1/0": 0.45, "0/−2": 1.6}, "window": [0.37, 1.15], "at_the_core": {"+2/+1": 0.51, "+1/0": 1.1}, "binding_eV_with_the_Fermi_level_at_the_window's_ends": [1.23, 0.45]}}, "by_place": {"about": "r²SCAN's binding at each unlike place that it relaxed, with the charge 0 there and in the perfect crystal. It leaves out 1 where the defect didn't hold that charge or the other dislocation changed, which may be lower.", "columns": ["x from the core's middle (Å)", "y", "the clean site's volume (% over the crystal's)", "nearest atoms", "binding (eV)"], "rows": [[-1.2, 1.5, -1.4, "3 Al + 4 Sb at 2.41–2.96 Å", 0.52], [-3.4, -2.0, 0.9, "3 Al + 4 Sb at 2.35–2.89 Å", 0.49], [3.0, 1.4, -2.2, "4 Al + 3 Sb at 2.29–2.78 Å", 0.34], [1.5, 2.4, -2.1, "4 Al + 3 Sb at 2.41–2.94 Å", 0.32], [0.2, -2.0, 2.9, "3 Al + 3 Sb at 2.47–2.79 Å", 0.31], [-5.7, -0.4, -0.4, "3 Al + 3 Sb at 2.39–2.67 Å", 0.25]]}, "structures_in_r²SCAN": {"about": "Of the main states. Atoms are given in Å from the guest, with z along the line, and at the core y normal to {111}. The crystal's nearest neighbours are 2.68 Å apart. An interstitial's clean site is the six nearest atoms of the clean cell. A Löwdin charge depends on its basis, and suits only a comparison of the two places.", "clean_core": {"period_ang": 8.74, "in_8.74_ang_of_line": {"rings_of_3_4_5_or_7_atoms": {"5": 4, "7": 8}, "atoms_without_their_four_usual_neighbours": {"Al bonded to 1 Al and 3 Sb": 4}}, "shortest_and_longest_bonds_ang": {"Al–Sb": [2.62, 2.8], "Al–Al": [2.6, 2.6]}, "least_and_greatest_bond_angle_deg": [91, 136]}, "at_the_core": {"ang_from_the_core's_middle": 1.9, "side": "the extra half-plane's (compressed)", "clean_site's_Voronoi_volume_percent_over_the_crystal's": -2.0, "electron's_potential_energy_at_the_clean_site_over_the_far_atoms'_eV": 0.58, "nearest_atoms": "3 Al + 2 Sb at 2.29–2.83 Å", "host_atoms_that_moved_over_0.3_bonds": 0, "Lowdin_charge_e": 0.56, "moment_added_to_the_cell_muB": 1.0, "guest's_Hirshfeld_moment_muB": 0.48, "charge_correction_eV": 0.06, "atoms": ["Ni 0.00 0.00 0.00", "Al 0.46 -1.22 1.89", "Al -1.99 -1.22 0.35", "Al -0.06 2.42 0.16", "Sb 1.09 1.29 -2.11", "Sb 1.84 -2.14 -0.28", "Sb -2.52 1.40 0.14", "Sb 1.13 1.36 2.30", "Al 1.93 -1.18 -2.89", "Sb -3.19 -2.25 -1.85", "Al 4.40 -1.38 0.23", "Al 3.55 2.30 -2.00", "Sb -3.35 -2.27 2.40"]}, "in_the_perfect_crystal": {"nearest_atoms": "3 Al + 3 Sb at 2.51–2.61 Å", "host_atoms_that_moved_over_0.3_bonds": 0, "Lowdin_charge_e": 0.4, "moment_added_to_the_cell_muB": 0.0, "relaxation_volume_from_the_cell's_pressure_ang3": 1.8, "atoms": ["Ni 0.00 0.00 0.00", "Al -2.47 0.46 0.00", "Al 1.24 0.46 -2.14", "Al 1.24 0.46 2.14", "Sb -1.28 -0.51 2.22", "Sb -1.28 -0.51 -2.22", "Sb 2.56 -0.51 0.00", "Al 0.00 4.01 0.00", "Sb -2.52 3.14 0.00", "Sb 1.26 3.14 -2.19", "Sb 1.26 3.14 2.19", "Sb 0.00 -4.04 0.00", "Al -1.26 -3.18 -2.19", "Al -1.26 -3.18 2.19", "Al 2.53 -3.18 0.00"]}}, "run_times": ["r²SCAN relaxation of the host alone in the dipole's cell, with a search for lower electronic states, in our DFT code (576 atoms): 659 s on 32 vCPUs (AMD EPYC).", "a search of a defect's sites and shapes, with the learned potential PET-OMat, 2 runs (576 atoms): 169 to 402 s each on 16 vCPUs (AMD EPYC, AMD EPYC 9755).", "r²SCAN relaxation of the defect in the dipole's cell, with a search for lower electronic states, in our DFT code, 23 runs (577 atoms): 65 to 161 s each on one H100.", "relaxations with a learned potential, and not DFT, 17 runs (577 atoms): 5 to 21 s each on one shared H100.", "HSE06 single point of the defect in the dipole's cell, with a search for lower electronic states, in our DFT code, 4 runs (577 atoms): 98 to 425 s each on one H100.", "HSE06 single point of the host alone in the dipole's cell, with a search for lower electronic states, in our DFT code (576 atoms): 63 s on one H100.", "r²SCAN relaxation of carriers that the clean core traps, in the dipole's cell, with a search for lower electronic states, in our DFT code, 2 runs (576 atoms): 35 to 84 s each on one H100.", "HSE06 single point of carriers that the clean core traps, in the dipole's cell, with a search for lower electronic states, in our DFT code (576 atoms): 69 s on one H100.", "dielectric-dependent r²SCAN hybrid single point of the defect in the dipole's cell, with a search for lower electronic states, in our DFT code (577 atoms): 140 s on one H100.", "dielectric-dependent r²SCAN hybrid single point of the host alone in the dipole's cell, with a search for lower electronic states, in our DFT code (576 atoms): 90 s on one H100.", "r²SCAN relaxation of the host alone in the perfect supercell, with a search for lower electronic states, in our DFT code (576 atoms): 31 s on one H100.", "r²SCAN relaxation of the defect in the perfect supercell, with a search for lower electronic states, in our DFT code, 17 runs (577 atoms): 63 to 155 s each on one H100.", "HSE06 single point of the defect in the perfect supercell, with a search for lower electronic states, in our DFT code, 3 runs (577 atoms): 102 to 324 s each on one H100.", "HSE06 single point of the host alone in the perfect supercell, with a search for lower electronic states, in our DFT code (576 atoms): 67 s on one H100.", "dielectric-dependent r²SCAN hybrid single point of the defect in the perfect supercell, with a search for lower electronic states, in our DFT code (577 atoms): 118 s on one H100.", "dielectric-dependent r²SCAN hybrid single point of the host alone in the perfect supercell, with a search for lower electronic states, in our DFT code (576 atoms): 93 s on one H100."]}